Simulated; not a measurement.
{"formula": "Y4ZnGa3", "space_group": "Imm2", "property": "magnetic ground state among collinear orders", "method": {"name": "r²SCAN", "program": "dft", "known_error": "On metals with no moment on V to Ni or in an f shell in our tests, it told rightly whether a magnet has a net moment or is an antiferromagnet in 4 of 7, gave moments to 7 of 18 that have no magnetic order, and made weak magnets' moments several times too large. Its competing phases and elements may have used any of our builds. Put on one zero, their energies agreed within 0.13 meV per atom in nine of ten, but about one magnetic run in fifty ended in another state."}, "notes": ["The moments are spins alone, and a site's is that within a sphere whose radius is about 0.4 of its atom's shortest bond.", "A label such as Y1 counts that element's sites, in the structure's order.", "The polarisation is averaged over about 0.1 eV."], "caution": "Some of these results are doubtful; see the notes after them.", "values": {"magnetic_order": "ferromagnetic", "kind_of_order_is_decided_in_this_method": true, "net_moment_μB_per_formula_unit": 0.97, "magnetisation_T": 0.059, "site_moments_μB": {"Y1": 0.12, "Y2": 0.08, "Y3": 0.09, "Y4": 0.07}, "spin_polarisation_at_fermi_level_percent": 33, "list_of_orders": [{"order": "parallel spins", "energy_meV_per_magnetic_atom": 0}, {"order": "parallel spins with another filling of the orbitals", "energy_meV_per_magnetic_atom": 8.1}, {"order": "no moments", "energy_meV_per_magnetic_atom": 14.7}]}, "structure": {"cell": {"a": 4.039, "b": 4.308, "c": 21.902}, "sites": [["Y", "2a", 0, 0, 0], ["Y", "2a", 0, 0, 0.392], ["Y", "2b", 0, 0.5, 0.1441], ["Y", "2b", 0, 0.5, 0.7531], ["Zn", "2a", 0, 0, 0.5365], ["Ga", "2a", 0, 0, 0.8585], ["Ga", "2b", 0, 0.5, 0.2855], ["Ga", "2b", 0, 0.5, 0.6099]], "relaxed_in": "r²SCAN", "starting_structure": "a calculated one from the Materials Project"}, "ground_state": {"method": "r²SCAN", "program": "dft", "energy_above_hull_meV_per_atom": 14}, "notes_on_the_results": {"notes": ["By their coarse meshes of k-points, the list's energies can be several meV off.", "DFT often gives a metal weak moments that the real one lacks, so this one's may not be real.", "This is the lowest state found from seven collinear starts. The list's distances and energies, per Y, are from rougher runs with fewer k-points, on the structure relaxed from parallel spins. With the two compared states relaxed and with the full k-points, the best other state lies 13.1 meV per Y higher."]}}